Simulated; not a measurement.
{"formula": "CoIn2O4", "space_group": "Fd-3m", "property": "lattice thermal conductivity", "of": {"temperature_K": 600}, "method": {"name": "the phonons' Boltzmann equation with three-phonon, four-phonon and isotope scattering but none by spins, and wave-like tunnelling between branches, on forces from r²SCAN+U", "program": "The DFT code, phono3py 4.13 and FourPhonon 1.3, with our own scripts for the force constants", "known_error": "In our test of r²SCAN near 300 K on 44 crystals that are bonded in three dimensions, it lay typically 13% above single crystals' measured values and 50% above polycrystals', and one in ten was off by a factor of 2. None of those was a metal or a magnet, or held hydrogen."}, "notes": ["The crystal is taken as perfectly ordered, and any mixing of its elements on one kind of site, as in a solid solution, would usually lower the conductivity, and greatly if their masses differ widely.", "The conductivity is a mean over directions, for the perfect lattice as it is at 0 K, whether or not that survives to this temperature.", "The force constants were fitted to the forces in 22 randomly displaced supercells, with Born charges found by perturbation theory with PBEsol+U, on the crystal as relaxed in that, with a U of 3.32 eV on Co.", "The strongest bonds set the cubic forces' share, which says little of a loosely held atom.", "The carriers' medians are weighted by the heat that each mode carries, and that of the free path needn't be the product of the other two. These medians follow whichever modes still carry the heat, so more scattering can raise them.", "Branches are counted from the lowest at each wavevector.", "The phonons' mesh has 729 wavevectors, and a listed mode's share of the heat is that of all its equivalent wavevectors together. The modes nearest Γ also stand for the longer waves that the mesh misses, so their shares, and those of the lowest frequencies, depend on the mesh.", "Tunnelling between branches is in the conductivity, and is left out of the shares of the heat and of the medians.", "The heat capacity and the diffusivity too are the vibrations' alone.", "Wavevectors q are in the reciprocal axes of the conventional cell.", "The remaining notes are on the crystal's structure and ground state.", "In our tests on oxides, the gap in r²SCAN with a U missed measured ones by 0.5 eV on average, and was about as often too wide as too narrow.", "r²SCAN+U can choose the wrong magnetic order, or give one to a crystal that really has none."], "values": {"conductivity_W_per_m_K": 10, "isotopically_pure_conductivity_W_per_m_K": 10, "conductivity_in_100_nm_grains_W_per_m_K": 5.3, "frequency_below_which_heat_is_carried_in_100_nm_grains_cm-1": {"50%": 75, "90%": 174}, "percent_of_heat_by_the_lowest_three_branches_in_100_nm_grains": 66, "lattice_thermal_diffusivity_mm2_per_s": 3.3, "isochoric_heat_capacity_MJ_per_m3_K": 3.05, "heat_carriers": {"median_free_path_nm": 84, "median_speed_km_per_s": 3.0, "median_lifetime_ps": 24, "percent_of_heat_capacity_that_carries_half_the_heat": 0.49}, "frequency_below_which_heat_is_carried_cm-1": {"50%": 48, "90%": 135}, "percent_of_heat_by_frequency_cm-1": {"0 to 40": 26, "40 to 60": 34, "60 to 80": 15, "80 to 100": 8, "100 to 120": 5, "120 to 140": 5, "140 to 160": 2, "160 to 180": 1, "over 180": 5}, "percent_of_heat_by_branch": {"1": 28, "2": 32, "3": 20, "4": 2, "5": 2, "6": 5, "7 to 42": 11}, "modes_that_carry_the_most_heat": [{"branch": 3, "at": "q = (1/9, 1/9, 1/9)", "equivalent_wavevectors": 8, "frequency_cm-1": 45, "speed_km_per_s": 6.1, "lifetime_ps": 51, "percent_of_heat": 9.2}, {"branch": 2, "at": "q = (1/9, 1/9, 1/9)", "equivalent_wavevectors": 8, "frequency_cm-1": 21, "speed_km_per_s": 2.8, "lifetime_ps": 140, "percent_of_heat": 5.6}, {"branch": 1, "at": "q = (1/9, 1/9, 1/9)", "equivalent_wavevectors": 8, "frequency_cm-1": 21, "speed_km_per_s": 2.8, "lifetime_ps": 140, "percent_of_heat": 5.6}, {"branch": 3, "at": "q = (2/9, 0, 0)", "equivalent_wavevectors": 6, "frequency_cm-1": 47, "speed_km_per_s": 5.7, "lifetime_ps": 41, "percent_of_heat": 4.5}, {"branch": 1, "at": "q = (1/3, 1/9, 1/9)", "equivalent_wavevectors": 24, "frequency_cm-1": 42, "speed_km_per_s": 3.1, "lifetime_ps": 43, "percent_of_heat": 4.5}, {"branch": 1, "at": "q = (2/9, 0, 0)", "equivalent_wavevectors": 6, "frequency_cm-1": 28, "speed_km_per_s": 3.2, "lifetime_ps": 120, "percent_of_heat": 4.4}, {"branch": 2, "at": "q = (2/9, 0, 0)", "equivalent_wavevectors": 6, "frequency_cm-1": 28, "speed_km_per_s": 3.2, "lifetime_ps": 120, "percent_of_heat": 4.4}, {"branch": 2, "at": "q = (2/9, 2/9, 0)", "equivalent_wavevectors": 12, "frequency_cm-1": 39, "speed_km_per_s": 3.3, "lifetime_ps": 60, "percent_of_heat": 3.7}], "heat_capacity_weighted_anharmonic_linewidth_percent_of_frequency": 3.1, "cubic_forces_at_classical_thermal_displacements_percent_of_harmonic": 25, "four_phonon_percent_of_heat_carrying_phonons_scattering": 10, "tunnelling_percent_of_conductivity": 5}, "structure": {"origin_choice": 2, "cell": {"a": 8.949}, "sites": [["Co", "8a", 0.125, 0.125, 0.125], ["In", "16d", 0.5, 0.5, 0.5], ["O", "32e", 0.2566, 0.2566, 0.2566]], "relaxed_in": "r²SCAN+U (U = 2.3 eV on Co)", "starting_structure": "a calculated one from the Open Quantum Materials Database"}, "ground_state": {"method": "r²SCAN+U", "program": "dft", "energy_above_hull_meV_per_atom": 30, "magnetic_order": "antiferromagnetic"}, "notes_on_the_results": {"notes": ["The forces are those of the antiferromagnetic state that was calculated, at 0 K. Its spins or orbitals then have less symmetry than the crystal, so the fit averages the force constants over their domains, and misses the harmonic forces by 0.7%. Heat that the spins carry is left out, and so is their scattering of phonons. That scattering would lower the lattice's part, above all where the spins are disordered. In our test at 300 K, MnF₂, MnO and MnTe, and NiO and Fe₂O₃ with a U, came out at 0.7 to 1.4 times their measured conductivities, but Cr₂O₃ at 3.4 times.", "The conductivity would be 10% higher without four-phonon scattering, and unchanged in the relaxation-time approximation.", "Our own correction for the longest sound waves, which phono3py's mesh samples poorly, gives 16% of the conductivity.", "The grains' walls are taken to scatter every phonon. The conductivity in grains includes 0.48 W/(m K) of tunnelling, which was calculated again with the walls' scattering added to the modes' widths.", "Tunnelling isn't calculated again for the mean values without four-phonon scattering and with one isotope of each element, but is held at 0.51 W/(m K).", "By the fitted force constants, the lowest optical mode at Γ is 82 cm⁻¹, with 93% of its kinetic energy on In; and the lowest mode of the waves that double the cell, at L, is 70 cm⁻¹, moving the atoms mostly across the wavevector, with 78% of its kinetic energy on In and 15% on O. A mode can be low because its atoms are heavy, so these shares needn't show which atom is held most loosely.", "A separate calculation of its harmonic spectrum, by frozen waves, found no imaginary mode at its own wavevectors."]}, "run_times": {"this_property": ["Drawing of randomly displaced supercells: 1 s on 4 vCPUs (AMD EPYC).", "r²SCAN+U single point, 26 runs (spin-polarised): from 28 s (84 atoms, 6 k-points) to 12 min (140 atoms, 18 k-points) on 16 vCPUs, summing to 72 min.", "PBEsol+U single point, 2 runs (28 atoms, 32 k-points, spin-polarised): 20 to 27 s each on 4 vCPUs (Intel Xeon).", "PBEsol+U single point (28 atoms, 108 k-points, spin-polarised): 9 s on 16 vCPUs (AMD EPYC).", "PBEsol+U search for the lowest filling of the orbitals (28 atoms, 16 k-points, spin-polarised, light settings): 63 s on 4 vCPUs (Intel Xeon).", "PBEsol+U relaxation (28 atoms, 32 k-points, spin-polarised, 5 steps): 8 s on 16 vCPUs (AMD EPYC).", "PBEsol+U single point with band energies, 2 runs (28 atoms, 108 k-points, spin-polarised): 8 s (bands at 3 k-points) and 13 s (bands at 39 k-points) on 16 vCPUs (AMD EPYC).", "PBEsol+U DFPT permittivity and Born charges with their ground state (28 atoms, 64 k-points, further k-points of its own for the field's response, spin-polarised): 3.0 min on 16 vCPUs (Intel Xeon).", "phono3py and FourPhonon, phonon Boltzmann transport with three-phonon scattering and randomly sampled four-phonon processes, after a fit of force constants to given forces (14 atoms, 729 three-phonon q-points): 1.8 min on 16 vCPUs (Intel Xeon).", "Together these used 21 vCPU-hours."]}}